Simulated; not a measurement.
{"formula": "C5H5BClNO2", "space_group": "P2_1/c", "property": "effective masses", "method": {"name": "r²SCAN+rVV10 without spin–orbit coupling or phonons, as the bare bands' conductivity masses, averaged over each edge's carriers at 300 K", "program": "The DFT code and BoltzTraP2 26.3.1"}, "notes": ["A carrier's mass is the harmonic mean over directions.", "The distance to the next band is the least at one k-point, among the states within 0.1 eV of the edge.", "Values are capped at 50 mₑ. A heavier mass is only rough, and the interpolation's noise can make it far too light.", "Coordinates of k are in the reciprocal axes of the conventional cell.", "The remaining notes are on the crystal's structure and ground state.", "In a crystal of molecules, the gap in r²SCAN+rVV10 was typically 35 to 45% narrower than by G₀W₀ in our tests."], "caution": "Some of these results are doubtful; see the notes after them.", "structure": {"cell": {"a": 8.897, "b": 7.044, "c": 12.808, "beta": 127.35}, "sites": [["C", "4e", 0.0354, 0.2465, 0.0901], ["C", "4e", 0.125, 0.1818, 0.4548], ["C", "4e", 0.143, 0.6924, 0.5215], ["C", "4e", 0.1726, 0.7084, 0.6412], ["C", "4e", 0.174, 0.1915, 0.5801], ["H", "4e", 0.0687, 0.2399, 0.1868], ["H", "4e", 0.1696, 0.6491, 0.3185], ["H", "4e", 0.3081, 0.6702, 0.7323], ["H", "4e", 0.3138, 0.1513, 0.6654], ["H", "4e", 0.4447, -0.0018, 0.8831], ["B", "4e", 0.3021, 0.6112, 0.5158], ["O", "4e", 0.2814, 0.595, 0.4013], ["O", "4e", 0.4641, 0.549, 0.6293], ["N", "4e", 0.0424, 0.7286, 0.1541], ["Cl", "4e", 0.2924, 0.1, 0.4367]], "relaxed_in": "r²SCAN+rVV10", "starting_structure": "a measured one from the Crystallography Open Database"}, "values": {"electron_mass_mₑ": 4.7, "electron_masses_by_direction_mₑ": {"along c": 3.4, "along b": 3.5, "normal to the bc plane": 15}, "electron_density_of_states_mass_mₑ": 6.8, "effective_density_of_conduction_states_at_300_K_per_cm3": 4.4e+20, "conduction_bottom_at": "near k = (0.5, 0.42, 0)", "distance_to_the_next_conduction_band_eV": 0.0, "hole_mass_mₑ": 16, "hole_masses_by_direction_mₑ": {"along b": 9.4, "at 18° from a": 16, "at 18° from the normal to the ab plane": "over 50"}, "hole_density_of_states_mass_mₑ": 15, "effective_density_of_valence_states_at_300_K_per_cm3": 1.5e+21, "valence_top_at": "near k = (0.2, 0, 0.03)", "distance_to_the_next_valence_band_eV": 0.0}, "ground_state": {"method": "r²SCAN+rVV10", "program": "dft", "energy_above_hull_meV_per_atom": 311, "magnetic_order": "none"}, "notes_on_the_results": {"notes": ["Holes, whose edge lies at a point near k = (0.2, 0, 0.03): 9.42 mₑ along b, 15.9 at 18° from a and 66 at 18° from the normal to the ab plane, with a harmonic mean of 16.3. Their density-of-states mass, with all bands and valleys, is 15.2 mₑ. At the edge's own wavevector, the next band lies 0.06 eV lower. Among the states within 0.1 eV of the edge, that vertical distance falls to zero.", "HSE06 puts the valence top at Γ, so the holes' masses may differ from these."], "on_the_method": {"known_error": "We have no test on crystals of molecules or on bands as narrow as its electrons' and holes', whose masses depend strongly on the functional, and whose real carriers often hop as small polarons."}}, "run_times": {"this_property": ["r²SCAN+rVV10 single point with band energies, 6 runs (60 atoms, 18 k-points): from 9 s (bands at 2 k-points) to 99 s (bands at 320 k-points) on 16 vCPUs (Intel Xeon), summing to 5.6 min.", "BoltzTraP2, band interpolation and Boltzmann transport (60 atoms, 12 bands, 448 irreducible k-points): 3 s on 4 vCPUs (AMD EPYC).", "Together these used 90 vCPU-minutes."]}}